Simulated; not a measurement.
{"formula": "AgIn2SbTe2", "space_group": "I-4m2", "property": "surface energy and band edges", "of": {"face": "(0 0 1)", "termination": "half a plane of Ag, with Te at 1.57 Å beneath it as cut"}, "method": {"name": "r²SCAN+rVV10 on a slab, with HSE06 for the band edges that are marked so", "program": "dft", "known_error": "In our tests on ten faces, ionisation energies were on average 0.4 eV off in HSE06 and 0.8 in r²SCAN, and up to 1.1 and 1.7 too low (MgO), and seven faces' affinities 0.3 and 0.4 eV off on average, and up to 0.9 and 1.2; the surface energy is untested."}, "notes": ["Those differ slightly, which adds to the error of any difference between the runs, and can by itself fail a check.", "The cut leaves half of one plane on each side, and a face that ends in a whole plane can have very different values.", "The cut breaks 9.6 Ag–Te (2.77 Å) bonds per nm², for the two new faces together.", "The slab is bare and stoichiometric. A learned potential (PET-OMat) chose its cut and starting positions, from which r²SCAN+rVV10 relaxed it, with its middle held. A reconstruction may have been missed.", "The remaining notes are on the crystal's structure and ground state.", "r²SCAN+rVV10 puts Cu's and Ag's filled d levels too high, so such a compound's gap is typically 0.6 to 1.1 eV too narrow, and can close.", "With spin–orbit coupling a gap in r²SCAN+rVV10 is usually too narrow, so it needn't be nearer the real one than the gap without."], "caution": "Some of these results are doubtful; see the notes after them.", "structure": {"cell": {"a": 4.562, "c": 19.532}, "sites": [["Ag", "2a", 0, 0, 0], ["In", "4e", 0, 0, 0.3338], ["Sb", "2c", 0, 0.5, 0.25], ["Te", "4f", 0, 0.5, 0.5804]], "relaxed_in": "r²SCAN+rVV10", "starting_structure": "a calculated one, made by putting other elements into a structure from the Materials Project or the Crystallography Open Database and relaxing it with the learned potential PET-OMat", "slab": {"atoms": 36, "thickness_A": 29.3, "surface_cell": {"a": 6.45, "b": 6.45, "gamma": 90.0}}}, "values": {"surface_energy_J_per_m2": 0.3, "ionisation_energy_eV": 4.89, "electron_affinity_eV": 4.77, "ionisation_energy_hse06_eV": 5.1, "electron_affinity_hse06_eV": 4.6, "gap_at_face_eV": 0.12, "tensile_surface_stress_averaged_over_directions_N_per_m": 0.2, "outer_atoms_move_out_from_slab_middle_A": {"Ag": -1.43}}, "ground_state": {"method": "r²SCAN+rVV10", "program": "dft", "energy_above_hull_meV_per_atom": 17, "magnetic_order": "none"}, "notes_on_the_results": {"notes": ["Relaxing moves Ag atoms by up to 1.4 Å, so the values are of a face that has rearranged, and may no longer end as it was cut.", "The values leave out spin–orbit coupling, which takes the crystal's gap from 0.12 to 0.00 eV, and can move both band edges. If it inverts the bands, the real face may have states that cross the gap."]}, "run_times": {"this_property": ["The learned potential PET-OMat, first guess at the structure, which DFT may not use (6 atoms): 10 s on 4 vCPUs (AMD EPYC).", "The learned potential PET-OMat, screening and relaxations of candidate slabs, 3 runs (at most 128 atoms): from 37 s (1 face) to 4.1 min (13 faces) on 16 vCPUs (AMD EPYC), summing to 5.9 min.", "r²SCAN+rVV10 relaxation in a fixed cell (24 atoms, 16 k-points, cell with vacuum, 4 steps): 4 s on one H100 GPU.", "r²SCAN+rVV10 relaxation in a fixed cell, 5 runs (cell with vacuum): from 42 s (36 atoms, 16 k-points, 2 steps) to 3.6 min (30 atoms, 12 k-points, 21 steps) on 16 vCPUs (AMD EPYC), summing to 9.0 min.", "r²SCAN+rVV10 single point, 5 runs: from 19 s (12 atoms, 100 k-points) to 35 s (6 atoms, 165 k-points) on 4 vCPUs (AMD EPYC), summing to 2.3 min.", "r²SCAN+rVV10 single point, 7 runs (cell with vacuum): from 20 s (30 atoms, 6 k-points) to 79 s (48 atoms, 15 k-points) on 16 vCPUs (AMD EPYC), summing to 5.2 min.", "r²SCAN+rVV10 single point with band energies, 3 runs (cell with vacuum): from 63 s (36 atoms, 25 k-points, bands at 16 k-points) to 2.9 min (48 atoms, 15 k-points, bands at 14 k-points) on 16 vCPUs (AMD EPYC), summing to 5.8 min.", "r²SCAN+rVV10 single point with band energies, 2 runs (6 atoms, bands at 1 k-point): 10 s (72 k-points) and 13 s (147 k-points) on 4 vCPUs (AMD EPYC).", "HSE06 single point (6 atoms, 72 k-points): 13 s on 16 vCPUs (AMD EPYC).", "HSE06 single point, 4 runs: from 19 s (6 atoms, 72 k-points) to 1.7 h (30 atoms, 6 k-points, cell with vacuum) on 16 vCPUs (AMD EPYC), summing to 3.5 h.", "HSE06 single point with band energies (6 atoms, 72 k-points, bands at 3 k-points): 21 s on 16 vCPUs (AMD EPYC).", "Together these used 64 vCPU-hours and 4 s of an H100.", "These runs were for 3 cuts of its faces together."]}}